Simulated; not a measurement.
{"formula": "BeZnGe2As4", "space_group": "I-4", "property": "point defect", "of": {"defect": "Al on Be's site"}, "method": {"name": "HSE06 supercell at one k-point, with the atoms held where r²SCAN left them after a search in PBEsol, and corrected for its size", "program": "VASP 6.6.1, with our DFT code for the band gap and the permittivities, and pydefect 0.10.1 for the correction"}, "notes": ["Charges from +1 to −1 were calculated, in a supercell of 48 atoms whose images lie 10.3 Å apart. There, at one mean-value k-point, away from Γ, VASP relaxed eleven defect structures with PBEsol, and then, with r²SCAN, the best at each charge that the defect held. A relaxation stops, often at its first step in the second functional, once it is predicted to gain under 4 meV more in the first or 8 meV in the second, and that gain is counted. One that runs out of steps may have up to 50 meV left. The size correction (after Kumagai and Oba) uses a static permittivity of 13.4 to 13.7 by axis.", "Only the nearest neighbours are listed, so longer bonds may be left out.", "A shallow level's depth isn't the hybrid's own, since the model takes its mass and permittivity from the study in r²SCAN."], "caution": "Some of these results are doubtful; see the notes after them.", "values": {"host_band_gap_eV": 1.3, "stable_charges": [1, 0], "transition_levels": [{"charges": "+1/0", "above_valence_band_eV": 1.28, "below_conduction_band_eV": 0.02, "kind": "shallow donor"}]}, "structure": {"cell": {"a": 5.53, "c": 11.049}, "sites": [["Be", "2a", 0, 0, 0], ["Zn", "2c", 0, 0.5, 0.25], ["Ge", "2b", 0, 0, 0.5], ["Ge", "2d", 0, 0.5, 0.75], ["As", "8g", 0.2363, 0.2369, 0.12]], "relaxed_in": "r²SCAN", "starting_structure": "a calculated one from the Open Quantum Materials Database"}, "ground_state": {"method": "r²SCAN", "program": "our DFT code", "energy_above_hull_meV_per_atom": 9, "magnetic_order": "none"}, "notes_on_the_results": {"notes": ["VASP then ran HSE06 on two of the defect's structures and on the perfect cell, with the atoms held. Those are the states that were stable in r²SCAN or might become so, and the hybrid hasn't tested any other charge. The valence-band top is the perfect cell's highest level, moved by r²SCAN's step from its k-point to the true top, and the gap of 1.3 eV is HSE06's by our DFT code.", "As the Fermi level rises through the gap, the defect's charge goes from +1 to 0. (+1/0) is shallow: no deeper state of its electron was found, and a hydrogen-like model with a calculated band mass of 0.23 free-electron masses binds it by roughly 0.018 eV. No negative state was found to be stable in the gap.", "Counting from the valence-band top, the study from r²SCAN's energies, in the same gap, has (+1/0) shallow, about 0.018 eV from the conduction-band bottom by a hydrogen-like model.", "At a charge of +1, it has 4 As at 2.43 Å, where Be had 4 As at 2.28 Å.", "In HSE06 some of the charge is in a band at a charge of 0, so that state is left out.", "At a charge of −1 the extra electrons spread widely from each of the search's usual starting structures that settled in PBEsol, whose conduction band lies too low. So four distorted starting structures were relaxed again at a k-point where that band lies 0.19 eV higher. None gave a settled structure with those electrons localised in the gap. A DX centre isn't ruled out.", "These further numbers aren't settled. A state at a charge of 0 isn't counted, since some of the charge is in a band. If it is counted, then by HSE06's own states, at +1 and 0, (+1/0) lies 0.21 eV inside the conduction band. The energy of so spread an electron depends on the cell. At its one k-point, the perfect crystal's lowest empty level lies 0.57 eV above the conduction-band bottom, and the electron gains up to 0.13 eV by exchange with itself.", "The remaining notes are on the crystal's structure and ground state.", "At its size, the gap in r²SCAN is typically 20 to 40% too narrow, by our tests, and can be under half the real one."], "on_the_method": {"known_error": "Twenty donors' levels were 0.13 eV from measured ones on average, but the eight deeper than 0.1 eV were 0.3 off and the worst 1.2."}}, "run_times": {"this_property": ["Our DFT code, r²SCAN single point (8 atoms, 4×4×4 k-mesh): 8 s on 4 vCPUs (AMD EPYC).", "Our DFT code, HSE06 single point with band energies (8 atoms, 5×5×5 k-mesh, bands at 3 k-points): 98 s on 16 vCPUs (AMD EPYC).", "Our DFT code, r²SCAN single point with band energies (8 atoms, 128 k-points, bands at 4 k-points): 11 s on 4 vCPUs (AMD EPYC).", "Our DFT code, r²SCAN DFPT Γ-point phonons, permittivity and Born charges with their ground state (8 atoms, 128 k-points, 432-point k-mesh for the density and further k-points of its own for the field's response): 2.1 min on 16 vCPUs (AMD EPYC).", "pydefect, finite-size charge corrections, 11 runs: 2 to 3 s each on 4 vCPUs (AMD EPYC), summing to 28 s.", "Its runs, timed or not, include those on the perfect crystal, and the semilocal search for the defect's structures."]}}